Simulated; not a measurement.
{"series": "Loss of Cl from TiClₙCp₄₋ₙ as a radical, in the gas", "what_changes": "the number of Cl ligands, n", "about": "These values are gathered from the members' own records, and the series may have further members that aren't given here. A pair of members is compared in the methods that have both. The methods disagree on it if two put it in opposite orders, each by more than any stated margin, and it's otherwise too close to tell if one is within that margin. Signs are counted likewise. A percentage is null where the mean size is within the margin. Agreement between methods doesn't show that they're right.", "quantities": [{"quantity": "the reaction's enthalpy at 298 K, in kJ/mol", "methods_and_checks": ["Single points, in Gaussian bases, on PBE0-D3(BJ) structures, with shared vibrational and spin–orbit terms. CCSD(T) is in a triple-zeta basis, with MP2's correction to quadruple zeta. A member may never have been made. The check that follows covers only the members that are marked as within it. On 30 measured transition metals' bond enthalpies (nearly all to F, Cl or methyl, and none of them to Zr or Hf), ωB97M-V is off by a mean of 18 kJ/mol (4.8%), and passes the marks that were set beforehand."], "members": [{"member": "TiCp2Cl2", "note": "It's within the check. ωB97M-V's reaction energy is 30 kJ/mol below CCSD(T)'s 327 (both electronic), so the main value is unsure.", "ωB97M-V": 287.8, "PBE0-D3(BJ)": 299.4, "r²SCAN-D4": 324.6, "ωB97M(2)": 324.0, "CCSD(T)": 318.1}, {"member": "TiCpCl3", "note": "It's within the check.", "ωB97M-V": 330.2, "PBE0-D3(BJ)": 345.1, "r²SCAN-D4": 375.9, "ωB97M(2)": 359.7, "CCSD(T)": 354.3}, {"member": "TiCl4", "note": "It's within the check. ωB97M-V is 6% from this reaction's measured enthalpy, which is 376 kJ/mol by the data of Hildenbrand, J. Phys. Chem. A 113, 1472 (2009), abstract; McBride, Zehe and Gordon, NASA/TP-2002-211556, Table B1. Either may be at fault.", "ωB97M-V": 351.7, "PBE0-D3(BJ)": 369.1, "r²SCAN-D4": 404.5, "ωB97M(2)": 377.9, "CCSD(T)": 374.2}], "agreement": {"margin": 4.0, "all methods": {"on_each_member's_sign": {"agree": 3, "disagree": 0}, "on_each_pair's_order": {"agree": 3, "disagree": 0}}, "PBE0-D3(BJ) against ωB97M-V": {"on_each_member's_sign": {"agree": 3, "disagree": 0}, "on_each_pair's_order": {"agree": 3, "disagree": 0}, "mean_difference": 14.6, "mean_absolute_difference_as_percent_of_the_mean_size": 4.5, "mean_absolute_difference_in_changes_between_members_as_percent_of_their_mean_size": 9.1}, "r²SCAN-D4 against ωB97M-V": {"on_each_member's_sign": {"agree": 3, "disagree": 0}, "on_each_pair's_order": {"agree": 3, "disagree": 0}, "mean_difference": 45.1, "mean_absolute_difference_as_percent_of_the_mean_size": 14.0, "mean_absolute_difference_in_changes_between_members_as_percent_of_their_mean_size": 25.0}, "ωB97M(2) against ωB97M-V": {"on_each_member's_sign": {"agree": 3, "disagree": 0}, "on_each_pair's_order": {"agree": 3, "disagree": 0}, "mean_difference": 30.6, "mean_absolute_difference_as_percent_of_the_mean_size": 9.5, "mean_absolute_difference_in_changes_between_members_as_percent_of_their_mean_size": 15.6}, "CCSD(T) against ωB97M-V": {"on_each_member's_sign": {"agree": 3, "disagree": 0}, "on_each_pair's_order": {"agree": 3, "disagree": 0}, "mean_difference": 25.6, "mean_absolute_difference_as_percent_of_the_mean_size": 7.9, "mean_absolute_difference_in_changes_between_members_as_percent_of_their_mean_size": 12.2}}}, {"quantity": "the length of the bond that breaks, in Å", "methods_and_checks": ["Relaxed in PBE0-D3(BJ), in the DFT code. On 33 measured gas-phase bond lengths, PBE0-D3(BJ) is off by a mean of 0.009 Å (0.5%), and passes the marks that were set beforehand."], "members": [{"member": "TiCp2Cl2", "PBE0-D3(BJ)": 2.319}, {"member": "TiCpCl3", "PBE0-D3(BJ)": 2.213}, {"member": "TiCl4", "PBE0-D3(BJ)": 2.163}]}]}